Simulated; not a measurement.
{"formula": "Cs2Y2Bi2S", "space_group": "I4/mmm", "property": "electric field gradients and quadrupole couplings", "method": {"name": "r²SCAN+rVV10", "program": "dft", "known_error": "In our tests on 74 crystals, 83 quadrupole couplings of various elements lay typically 10% from the measured ones, and within 25% four times in five, though small ones can be far off."}, "notes": ["The gradients are for atoms at rest. Vzz is the tensor's principal value of largest size. A coupling is the size of eQVzz/h, for the isotope's tabulated quadrupole moment Q (Stone, IAEA, INDC(NDS)-0833, 2021, and for Bi arXiv:2503.19488). The gradients are calculated with harder PAW data than usual, which can change the gradients at elements other than Bi by about a tenth.", "Spin–orbit coupling is left out, which can move the gradients at and beside Bi. In our tests it moved some heavy elements' by next to nothing, and Bi's in Bi₂Se₃ by over half."], "caution": "Some of these results are doubtful; see the notes after them.", "values": {"sites": {"Cs": {"Vzz_1e21_V_per_m2": -3.6, "asymmetry": 0.0, "isotope": "133Cs", "quadrupole_coupling_size_MHz": 0.298, "highest_NQR_line_MHz": 0.064}, "Y": {"Vzz_1e21_V_per_m2": -7.71, "asymmetry": 0.98}, "Bi": {"Vzz_1e21_V_per_m2": -10.9, "asymmetry": 0.0, "Vzz_axis": "along c", "isotope": "209Bi", "quadrupole_coupling_size_MHz": 112, "highest_NQR_line_MHz": 18.6}, "S": {"Vzz_1e21_V_per_m2": 0.28, "asymmetry": 0.0, "isotope": "33S", "quadrupole_coupling_size_MHz": 0.475, "highest_NQR_line_MHz": 0.237}}}, "structure": {"cell": {"a": 5.274, "c": 19.45}, "sites": [["Cs", "4e", 0, 0, 0.1828], ["Y", "4c", 0, 0.5, 0], ["Bi", "4e", 0, 0, 0.3949], ["S", "2a", 0, 0, 0]], "relaxed_in": "r²SCAN+rVV10", "starting_structure": "a guess, made by putting other elements into another crystal's structure, and relaxing or resizing it with learned potentials"}, "ground_state": {"method": "r²SCAN+rVV10", "program": "dft", "energy_above_hull_meV_per_atom": 0, "magnetic_order": "none"}, "notes_on_the_results": {"notes": ["At Bi, a coarser mesh of k-points changes the gradient by 6%.", "By Löwdin's projections, Bi's p orbital along the axis of Vzz holds 1.33 electrons, and the two across it 1.30 each on average. These counts move charge from anions to cations, so they compare only between sites with like neighbours, and to about 0.03 electron. In our tests an imbalance of under 0.2 electron followed the gradient poorly.", "At Cs, Y and S, a coarser mesh of k-points may change the gradient by up to a quarter, or by 0.04 × 10²¹ V/m² where it is small.", "Where the asymmetry is near 1, Vzz's sign and axis say little.", "The remaining notes are on the crystal's structure and ground state.", "Spin–orbit coupling takes the ground state's density of states at the Fermi level from 0.28 to 0.11 per eV per atom."]}, "run_times": {"this_property": ["r²SCAN+rVV10 single point with electric field gradients, 2 runs (7 atoms, 800 eV cutoff): 27 s (800 k-points) and 60 s (1,728 k-points) on 16 vCPUs (Intel Xeon).", "r²SCAN+rVV10 single point (7 atoms, 392 k-points): 31 s on 4 vCPUs (Intel Xeon).", "Together these used 25 vCPU-minutes."]}}